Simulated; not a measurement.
{"formula": "AlSiP3", "space_group": "Pnma", "property": "point defect", "of": {"defect": "Si vacancy"}, "method": {"name": "r²SCAN supercell at one k-point, searched from several starting structures in PBEsol, corrected for its size, and set against HSE06's band edges", "program": "VASP 6.6.1, with our DFT code for the band edges and the permittivity, and pydefect 0.10.1 for the correction", "known_error": "This sort of defect wasn't checked systematically, but donors' levels deeper than 0.1 eV were 0.4 eV from measured ones on average, and anion vacancies' 0.6 eV; formation energies were 0.5 eV off for Schottky and Frenkel pairs, nearly all in halides, and a like calculation of neutral oxygen vacancies was 0.8 eV off."}, "notes": ["Charges from +2 to −4 were calculated, in a supercell of 80 atoms whose images lie 11.8 Å apart. There, at one mean-value k-point, away from Γ, VASP relaxed 24 defect structures with PBEsol, and then, with r²SCAN, the best at each charge that the defect held. A relaxation stops, often at its first step in the second functional, once it is predicted to gain under 4 meV more in the first or 8 meV in the second, and that gain is counted. One that runs out of steps may have up to 50 meV left. The size correction (after Kumagai and Oba) uses a static permittivity of 15 to 22 by axis."], "caution": "Some of these results are doubtful; see the notes after them.", "values": {"host_band_gap_eV": 0.87, "stable_charges": null, "transition_levels": [{"charges": "+2/+1", "above_valence_band_eV": 0.62, "below_conduction_band_eV": 0.25}, {"charges": "+1/0", "above_valence_band_eV": null, "below_conduction_band_eV": null}], "formation_energy_with_fermi_level_at_valence_band_top_eV": {"+2": 1.38, "+1": 2.0, "0": null}, "formation_energy_with_fermi_level_in_mid_gap_eV": 2.25, "growth_for_these_energies": {"favours_the_defect": "most", "chemical_potentials_from_elements_at_0_K_eV": {"Si": -0.47}, "in_equilibrium_with": ["the phases into which the crystal would decompose, in its place", "elemental P", "solid SiP₂ from the Materials Project"]}, "opposite_growth": {"chemical_potentials_from_elements_at_0_K_eV": {"Si": -0.25}, "in_equilibrium_with": ["the phases into which the crystal would decompose, in its place", "solid SiP₂ from the Materials Project", "solid SiP from the Materials Project"], "adds_to_formation_energy_eV": 0.22}, "unpaired_electrons": {"+2": 0, "+1": 1}}, "structure": {"cell": {"a": 5.886, "b": 9.886, "c": 6.114}, "sites": [["Al", "4a", 0, 0, 0], ["Si", "4c", 0.0001, 0.25, 0.4378], ["P", "4c", 0.1136, 0.25, 0.0878], ["P", "8d", 0.1101, 0.0588, 0.6068]], "relaxed_in": "r²SCAN", "starting_structure": "a measured one from the Crystallography Open Database"}, "ground_state": {"method": "r²SCAN", "program": "our DFT code", "energy_above_hull_meV_per_atom": 12, "magnetic_order": "none"}, "notes_on_the_results": {"notes": ["Aligned by the mean electrostatic potential, HSE06's valence-band top lies 0.26 eV below r²SCAN's, and its conduction-band bottom 0.08 eV above r²SCAN's, whose gap is 0.53 eV with the supercell's settings. Unless it is said below, a deep level stays put while those edges move, so its depth changes by that edge's shift.", "The level (+1/0) isn't given: a further electron may well be held like the one before it, but this method can't show how deeply. At a charge of +1 the electron has a wide orbital made of the band's own states, so that electron's energy is counted from the conduction-band bottom, and moves with it from r²SCAN to HSE06.", "At a charge of +1, with one unpaired electron and 50% of the atoms' spin on two Si, one P atom nearby moves 2.1 Å, into the empty site, and then has 3 P at 2.24 Å, and 6 atoms have between them formed 3 P–P bonds of 2.24 Å and 1 P–Si bond of 2.48 Å. At a charge of +2, one P atom nearby moves 2.0 Å, into the empty site, and then has 3 P at 2.23 to 2.27 Å, and 6 atoms have between them formed 3 P–P bonds of 2.23 to 2.27 Å and 1 P–Si bond of 2.41 Å. At a charge of −4, its 4 nearest P (at first 2.24 to 2.28 Å away) move about 0.05 Å inwards.", "At a charge of −2 it or the atoms near it can rearrange, but the best such structure that was found misses being stable by 0.25 eV where it comes nearest: its 4 nearest P (at first 2.24 to 2.28 Å away) move by up to 0.5 Å inwards, and two P have formed a bond of 2.49 Å.", "These energies put the crystal 12 meV per atom above its competing phases of other formulas, which is within the functional's error, so it is taken as level with them, which narrows the chemical potentials' range or fixes them.", "The following capture's numbers are only for information, and aren't settled, since a carrier has a wide orbital, which so small a cell confines. At a charge of +1 the defect can capture a hole from the valence-band top, which frees 0.62 eV. The atoms then move, by 1.4 amu^½ Å in mass-weighted distance, and give 0.12 eV to phonons, so the emission peaks at 0.50 eV. Of that relaxation, 0.02 eV is the correction for the cell's size, mostly for the ions' polarisation beyond it. The motion and its forces are only those within the cell. By the forces that set off that motion, the phonons' mean energy is 29 meV, and so the Huang–Rhys factor is 4.1. That makes the band 0.14 eV wide at half its height in the cold, and 0.19 eV at 300 K. The two states' parabolas cross 0.53 eV up, which is the classical barrier to capture without light. Any error in HSE06's gap passes into these energies.", "These further numbers aren't settled. By r²SCAN's own states, at +2, +1, 0, −2, −3 and −4, (+1/−4) lies 0.04 eV below the conduction-band bottom, and (+1/0) lies 0.13 eV inside the conduction band. A carrier in a wide orbital is counted from its band edge there, and moves with it from r²SCAN to HSE06. The energy of so spread an electron depends on the cell. At its one k-point, the perfect crystal's lowest empty level lies 0.53 eV above the conduction-band bottom.", "Two or more of the vacancy's holes can bond the anions around it in many ways, and the search began from few of those. In our tests on cations' vacancies a wider one lowered some states by over 1 eV, and changed the stable charges of 25 of 38, mostly by adding a positive one low in the gap. So at the charges that hold that many holes the energy may be too high, and a stable charge or a level may be missing or wrong. Whether a charge more negative than 0 is stable isn't known, since that turns on an energy that this method can't give.", "These numbers aren't settled, and are only for information. The charges that came out stable are +2, +1 and −4. With the Fermi level at the valence-band top, the formation energy came out at 2.86 eV or less at a charge of 0, 4.76 eV at −2, 5.44 eV at −3 and 6.18 eV at −4. A bound isn't a run's energy, but that of the next charge with a weakly bound carrier added. Counted from the valence-band top, the runs put the level (+1/−4) at 0.83 eV.", "At a charge of +1 and +2 it has in effect become P on Si's site beside a vacancy of P. No barrier to that change was calculated, so a plain vacancy may persist, with other levels. Only the nearest neighbours are listed, so longer bonds may be left out.", "The remaining notes are on the crystal's structure and ground state.", "At its size, the gap in r²SCAN is typically 20 to 40% too narrow, by our tests, and can be under half the real one."]}, "run_times": {"this_property": ["Our DFT code, r²SCAN single point (20 atoms, 36 k-points): 7 s on 4 vCPUs (AMD EPYC).", "Our DFT code, HSE06 single point with band energies (20 atoms, 75 k-points, bands at 6 k-points): 4.6 min on 16 vCPUs (AMD EPYC).", "Our DFT code, r²SCAN single point with band energies (20 atoms, 75 k-points, bands at 4 k-points): 11 s on 4 vCPUs (AMD EPYC).", "Our DFT code, r²SCAN DFPT Γ-point phonons, permittivity and Born charges with their ground state (20 atoms, 48 k-points, 280-point k-mesh for the density and further k-points of its own for the field's response): 88 s on 16 vCPUs (AMD EPYC).", "pydefect, finite-size charge corrections, 27 runs: 2 to 3 s each on 4 vCPUs (AMD EPYC), summing to 63 s.", "Its runs, timed or not, include those on the perfect crystal, and any on an element, but not those behind its hull of competing phases."]}}